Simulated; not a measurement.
{"formula": "K2NaFeO3", "space_group": "Cmme", "property": "electronic permittivity and Born charges", "method": {"name": "HSE06 perturbation theory, with the ions held, on the structure from r²SCAN+U (U = 2.5 eV on Fe), in its magnetic order", "program": "dft", "known_error": "In our tests of HSE06 on 15 magnetic insulators, beside four in which it gave no value or didn't finish, the electronic permittivity was typically 6% from the measured one, and no crystal's mean error was much over 10%, except in two compounds of Eu, whose values were 20 and 51% too high."}, "notes": ["The indices and the reflectance, at normal incidence, hold well below the gap and above the vibrations, and the polarisability is by Clausius and Mossotti's relation. A single permittivity is a mean over directions, and the single index and the reflectance follow from the mean electronic permittivity. The principal indices are listed lowest first, and the birefringence is their spread.", "Tensors have x along a and y in the plane of a and b, and a Born tensor is that of the atom at its site's listed position, with a row for each direction of the field. An element's sites are numbered in the structure's order.", "The structure's stability wasn't tested in HSE06.", "The remaining notes are on the crystal's structure and ground state.", "In our tests on oxides, the gap in r²SCAN with a U missed measured ones by 0.5 eV on average, and was about as often too wide as too narrow.", "r²SCAN+U can choose the wrong magnetic order, or give one to a crystal that really has none."], "values": {"electronic_permittivity": 3.0, "refractive_index": 1.73, "principal_refractive_indices": [1.712, 1.726, 1.76], "birefringence": 0.048, "reflectance_below_the_gap": 0.072, "electronic_polarisability_Å3_per_formula_unit": 10.9, "electronic_permittivity_tensor": [[3.1, 0, 0], [0, 2.98, 0], [0, 0, 2.93]], "born_charges_e": [{"site": "K1", "mean": 1.1, "tensor": [[1.0, 0, 0], [0, 1.36, 0], [0, 0, 0.93]]}, {"site": "K2", "mean": 1.17, "tensor": [[1.16, 0, 0], [0, 0.93, 0], [0, 0, 1.41]]}, {"site": "Na", "mean": 1.08, "tensor": [[0.98, 0, 0], [0, 1.11, 0], [0, 0, 1.14]]}, {"site": "Fe", "mean": 2.5, "tensor": [[2.73, 0, 0], [0, 2.48, 0], [0, 0, 2.29]]}, {"site": "O1", "mean": -1.99, "tensor": [[-2.97, 0, -1.24], [0, -1.19, 0], [-0.89, 0, -1.83]]}, {"site": "O2", "mean": -1.92, "tensor": [[-1.45, 0, 0], [0, -2.35, -0.5], [0, -0.61, -1.97]]}]}, "structure": {"cell": {"a": 6.209, "b": 10.982, "c": 6.671}, "sites": [["K", "4a", 0.25, 0, 0], ["K", "4g", 0, 0.25, 0.3433], ["Na", "4b", 0.25, 0, 0.5], ["Fe", "4g", 0, 0.25, 0.8342], ["O", "4e", 0.25, 0.25, 0], ["O", "8m", 0, 0.1063, 0.6862]], "relaxed_in": "r²SCAN+U (U = 2.5 eV on Fe)", "starting_structure": "a calculated one from the Materials Project"}, "ground_state": {"method": "r²SCAN+U", "program": "dft", "energy_above_hull_meV_per_atom": 0, "magnetic_order": "antiferromagnetic"}, "run_times": {"this_property": ["HSE06 single point (28 atoms, 16 k-points, spin-polarised): 35 s on 16 vCPUs (AMD EPYC).", "HSE06 DFPT permittivity and Born charges with their ground state (28 atoms, 16 k-points, further k-points of its own for the field's response, spin-polarised): 6.3 min on 32 vCPUs (AMD EPYC).", "Together these used 3.5 vCPU-hours."]}}